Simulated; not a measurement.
{"formula": "Cr5CoRh6", "space_group": "Immm", "property": "orbital make-up of the electronic states", "method": {"name": "r²SCAN, with Löwdin's projections of the states", "program": "our DFT code", "known_error": "In our tests on 61 crystals, our DFT code and VASP agreed within 0.05 eV on a centre and 1 point on a share nine times in ten, but another choice of orbitals often changes a share by 10 to 60% of itself, and typically moves a centre by 0.1 eV, or by 0.3 for an early metal's d and 0.7 for a metal's p."}, "notes": ["Our DFT code projects the states on free atoms' orbitals, made orthogonal by Löwdin's method, and our own script averages over energy, so counts and shares are approximate.", "A shell's centre is the mean energy of the middle 80% of its filled states, over all its element's atoms, and its marks are the means around their 10% and 90% points. Its count includes its share of the bonds, so a formally empty shell has one too.", "Energies are from the Fermi level, and states are counted down to −12 eV, or −17 for Cr 3d. A shell may have gaps between its marks, so its centre is a mean and needn't be a level. Weight in a distant band can pull a mark far out, and the centre too.", "Densities of states are of both spins, and are converged to about 5%, except beside narrow peaks and in dips. Those at the Fermi level are averaged over about 0.1 eV, so beside a steep edge they take in its tail.", "The rest of the states lies in shells that aren't named, such as most elements' outer s, or in no orbital, as between the atoms. Most metals' empty p shells aren't projected on, so their neighbours' counts and shares take in part of that weight.", "The remaining notes are on the crystal's structure and ground state.", "r²SCAN puts the magnetic metals Cr, Fe and Co too low in energy beside many of their compounds, so one that has been made can seem unstable, most of all where that element is among its competing phases.", "r²SCAN can give a metal moments that are too large, or that the real one lacks, and can choose the wrong order.", "r²SCAN's large moments on Cr made several metals' volumes over 5% too large in our tests."], "structure": {"cell": {"a": 3.827, "b": 7.289, "c": 11.478}, "sites": [["Cr", "2a", 0, 0, 0], ["Cr", "4i", 0, 0, 0.3323], ["Cr", "4j", 0.5, 0, 0.1632], ["Co", "2d", 0.5, 0, 0.5], ["Rh", "4h", 0, 0.2424, 0.5], ["Rh", "8l", 0, 0.254, 0.1652]], "relaxed_in": "r²SCAN", "starting_structure": "a calculated one from the Alexandria database"}, "values": {"filled_shells": {"Cr 3d": {"electrons_per_atom": 4.9, "centre_eV": -1.99, "lower_mark_eV": -4.4, "upper_mark_eV": -0.4}, "Co 3d": {"electrons_per_atom": 7.6, "centre_eV": -2.92, "lower_mark_eV": -4.8, "upper_mark_eV": -0.6}, "Rh 4d": {"electrons_per_atom": 8.3, "centre_eV": -2.88, "lower_mark_eV": -4.8, "upper_mark_eV": -0.8}}, "states_at_the_fermi_level_per_eV_per_atom": 0.87, "mean_states_per_eV_per_atom_in_ranges_from_the_fermi_level": {"−1.5 to 0 eV": 1.42, "−0.3 to 0 eV": 1.15, "0 to 0.3 eV": 0.73, "0 to 1.5 eV": 0.75}, "shares_at_the_fermi_level_percent": {"Cr 3d": 37, "Rh 4d": 36, "Co 3d": 10, "the rest": 16}, "states_at_the_fermi_level_per_eV_per_atom_of_its_element": {"Cr 3d": 0.77, "Co 3d": 1.07, "Rh 4d": 0.64}}, "ground_state": {"method": "r²SCAN", "program": "our DFT code", "energy_above_hull_meV_per_atom": 20, "magnetic_order": "antiferromagnetic"}, "notes_on_the_results": {"notes": ["Within 1.5 eV of the Fermi level the density of states, per eV and atom and averaged over about 0.1 eV, is highest (1.70) at −0.80 eV. Within 1.5 eV of the Fermi level it is lowest (0.19) at the upper end of that range."]}, "run_times": {"this_property": ["Our DFT code, r²SCAN single point with density of states (24 atoms, 135 k-points, 918-point k-mesh for the density of states, spin-polarised): 2.7 min on 16 vCPUs (Intel Xeon)."]}}